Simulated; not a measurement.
{"formula": "NbPdZn2", "space_group": "P4/mmm", "property": "electric field gradients and quadrupole couplings", "method": {"name": "r²SCAN", "program": "our DFT code", "known_error": "In our tests on 74 crystals, 83 quadrupole couplings of various elements lay typically 10% from the measured ones, and within 25% four times in five, though small ones can be far off."}, "notes": ["The gradients are for atoms at rest. Vzz is the tensor's principal value of largest size. A coupling is the size of eQVzz/h, for the isotope's tabulated quadrupole moment Q (Stone, IAEA, INDC(NDS)-0833, 2021).", "The gradient at Pd is what is left of large parts that cancel. In our repeats of gradients over 0.3 × 10²¹ V/m² that passed our other checks, our DFT code's and VASP's sizes differed by over a quarter at 3 of 36 sites of Pd and 12 of 55 of Pt."], "caution": "Some of these results are doubtful; see the notes after them.", "structure": {"cell": {"a": 2.913, "c": 7.033}, "sites": [["Nb", "1a", 0, 0, 0], ["Pd", "1b", 0, 0, 0.5], ["Zn", "2h", 0.5, 0.5, 0.2701]], "relaxed_in": "r²SCAN", "starting_structure": "a calculated one from the Alexandria database"}, "values": {"sites": {"Nb": {"Vzz_1e21_V_per_m2": 7.24, "asymmetry": 0.0, "Vzz_axis": "along c", "isotope": "93Nb", "quadrupole_coupling_size_MHz": 56.0, "highest_NQR_line_MHz": 9.34}, "Pd": {"Vzz_1e21_V_per_m2": 1.93, "asymmetry": 0.0, "isotope": "105Pd", "quadrupole_coupling_size_MHz": 30.8, "highest_NQR_line_MHz": 9.24}, "Zn": {"Vzz_1e21_V_per_m2": -2.28, "asymmetry": 0.0, "isotope": "67Zn", "quadrupole_coupling_size_MHz": 6.72, "highest_NQR_line_MHz": 2.02}}}, "ground_state": {"method": "r²SCAN", "program": "our DFT code", "energy_above_hull_meV_per_atom": 84, "magnetic_order": "none"}, "notes_on_the_results": {"notes": ["By Löwdin's projections, Nb's d orbitals hold 4.79 electrons, and dxy + dx²−y² − (dxz + dyz)/2 − dz² is +0.13, with z along the axis of Vzz. These counts move charge from anions to cations, so they compare only between sites with like neighbours, and to about 0.03 electron. A positive imbalance makes Vzz more positive, but uneven p orbitals, which aren't counted, often outweigh it.", "At Pd and Zn, a coarser mesh of k-points may change the gradient by up to a quarter, or by 0.04 × 10²¹ V/m² where it is small."]}, "run_times": {"this_property": ["Our DFT code, r²SCAN single point with electric field gradients (4 atoms, 15,884 k-points): 19 s on 16 vCPUs (Intel Xeon).", "Our DFT code, r²SCAN single point with electric field gradients (4 atoms, 6,272 k-points): 28 s on 4 vCPUs (Intel Xeon).", "Our DFT code, r²SCAN single point (4 atoms, 3,468 k-points): 24 s on 4 vCPUs (Intel Xeon).", "Together these used 8.5 vCPU-minutes."]}}